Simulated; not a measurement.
{"formula": "PBr5", "space_group": "Pbcm", "property": "band gap under pressure", "method": {"name": "r²SCAN+rVV10, from cells of slightly less and more volume with the shape and atoms relaxed, at 0 K", "program": "dft", "known_error": "In our tests of r²SCAN on nine mostly stiff crystals without moments, the gap's dE/d ln V was on average 1.0 eV from the measured one and its dE/dP 7 meV per GPa, though a soft crystal's error per GPa can be many times that."}, "notes": ["Its molecules, chains or layers are only weakly bound to one another, so the modulus, and any slope per GPa, is rough.", "The remaining notes are on the crystal's structure and ground state.", "The gap of a halide in r²SCAN+rVV10 is typically 25 to 35% too narrow, by our tests."], "caution": "Some of these results are doubtful; see the notes after them.", "structure": {"cell": {"a": 5.62, "b": 17.193, "c": 8.104}, "sites": [["P", "4d", 0.0317, 0.1365, 0.25], ["Br", "4d", 0.1658, 0.7464, 0.25], ["Br", "4d", 0.2154, 0.5398, 0.25], ["Br", "4d", 0.3914, 0.9076, 0.25], ["Br", "8e", 0.2594, 0.1289, 0.0324]], "relaxed_in": "r²SCAN+rVV10", "starting_structure": "a measured one from the Crystallography Open Database"}, "values": {"gap_slope_with_pressure_meV_per_GPa": 78.6, "gap_slope_with_log_volume_eV": -0.79, "least_direct_gap_slope_with_log_volume_eV": null, "hydrostatic_bulk_modulus_GPa": 10.1}, "ground_state": {"method": "r²SCAN+rVV10", "program": "dft", "energy_above_hull_meV_per_atom": 0, "band_gap_eV": 2.16, "magnetic_order": "none"}, "notes_on_the_results": {"notes": ["With 2% less and more volume (steps of 0.02 in ln V), and the shape and atoms relaxed, the pressure changes by +0.21 and −0.19 GPa, which is a bulk modulus of 10.1 GPa. Each 1% of volume changes a by 0.30%, b by 0.04% and c by 0.66%.", "The r²SCAN+rVV10 gap changes by +14 meV when squeezed and by −18 meV when stretched, so dE/d ln V is −0.79 eV and dE/dP is 78.6 meV per GPa.", "The least direct gap changes by +2 meV when squeezed and by −10 meV when stretched. Those make no single slope. The squeezed side alone gives a dE/d ln V of −0.09 eV and the stretched side −0.50, and neither counts as a result.", "A slope of under 1 eV in the volume is within the method's error, so even its sign is unsure.", "The remaining notes are on the crystal's structure and ground state.", "Learned potentials relaxed some other structures of this formula and put them higher, and DFT didn't calculate them, so one may still be lower."]}, "run_times": {"this_property": ["r²SCAN+rVV10 relaxation in a fixed cell, 6 runs (24 atoms, 60 k-points): from 14 s (1 step) to 34 s (5 steps) on 16 vCPUs (AMD EPYC), summing to 2.3 min.", "r²SCAN+rVV10 single point with band energies, 3 runs (24 atoms, 12 k-points, bands at 32 k-points): 14 to 16 s each on 16 vCPUs (AMD EPYC), summing to 45 s.", "Together these used 49 vCPU-minutes."]}}